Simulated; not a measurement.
{"property": "core-level binding energies and their shifts (XPS)", "surface": "dried amorphous SiO₂, with strained, exposed Si and 1.4 free OH per nm²", "species": "CO (carbon monoxide), after a reaction on the surface. Its C is bonded to 1 O and 1 Si of the surface. It has gone into one of the slab's bonds. Within the slab 1 Si–O bond opened.", "series": ["Core levels of the products of the adsorption of light diatomic gases on dried amorphous SiO₂, with strained, exposed Si and 1.4 free OH per nm², changing the molecule", "Core levels of the products of the adsorption of CO on amorphous SiO₂, changing how the surface is ended"], "slab": "The slab was cut from a glass that the learned potential PET-MAD-S 1.6 quenched from the melt, and that r²SCAN+rVV10 relaxed to zero stress. Its lower part is held, and the cut bonds there are capped with H or OH. That potential chose which silanols to condense, and annealed the top, and r²SCAN+rVV10 then chose among several forms. Here its cell has 59 O, 29 Si, 8 H and C in all, on 1.45 nm², which makes 0.69 of the added species per nm². This is one patch of 1.5 nm² of one glass, whose sites differ from each other and from other patches'. It has strained small rings, and hollows about 5 Å deep. Its two silanols are a vicinal pair, with no hydrogen bond. One top Si is strongly flattened, and may be unusually reactive. The clean face is metastable, as a rearranged form of a slab of 95 atoms lies about 2.4 eV lower in r²SCAN+rVV10.", "definition": "A binding energy is the energy that takes one electron out of that atom's core shell, with the other electrons relaxed and the nuclei held, as in the main line of an X-ray photoelectron spectrum (XPS). It counts from the clean face's vacuum level, with the substrate's own lines held where they are on the clean face, as spectra are aligned in practice. A measured spectrum counts from the sample's Fermi level, and so lies several eV lower, so it's the distances between the lines here, the substrate's included, that compare with one. A shift is this line less the other, so that a positive one is a higher binding energy. Its initial-state part is the change in the depth of the shell's Kohn–Sham level without a hole, and its final-state part is the rest, which is negative where the hole is better screened. Satellites, multiplets and vibrations are left out.", "method": "Plane-wave PAW DFT in VASP 6.6.1, in r²SCAN, HSE06 and PBEsol, all on that one structure, with a cutoff of 450 eV, real-space projectors, Gaussian smearing of 0.05 eV, the Γ point, and the Coulomb kernel cut off across the vacuum. The PAW files are O, Si_GW, H and C. Each energy is the difference of two self-consistent total energies, with and without the hole (ΔSCF). The hole is spherical and has no spin, and the rest of the core is frozen. The runs have no spin. The electron leaves the slab. Our own classical correction turns the thin slab, with a hole in every cell, into a thick solid with one hole. It treats the hole as a charge in a layered dielectric (after Komsa and Pasquarello, Phys. Rev. Lett. 110, 095505, 2013), whose permittivity is the slab's own answer to a field in r²SCAN. With a hole the bands' fillings are held, with few or no empty bands, so VASP's warnings of too few bands and of their order are expected. The energy is minimised until a step gains under 3 meV, or for at most 16 steps (twice, if those still gain over 30), in PBEsol from the ground state's orbitals, and then in each other functional from the last one's. That aims at the state which grows out of the ground state, though where the hole pulls an empty level down, electrons can drift into it. Charges are Bader's, from critic2, and count the hole's own. They're only a rough guide to a shift, since a hole makes its atom's basin swell, and the border between two atoms of one element moves easily. So a species' gain of Bader electrons overstates what the hole draws from the slab, most of all where its atom is bonded to the surface. A bond here is a distance within about 0.4 Å of the sum of two covalent radii.", "scale": "The calculation gives only differences, so each functional is made to match one measured line of each element, which no shift depends on: C 1s at 290.84 eV in CH4 gas (as given by Wang and Chong, 2025); O 1s at 539.9 eV in H2O gas (as given by Ozaki et al., 2016); Si 2p3/2 at 107.1 eV in SiH4 gas (our estimate from the 107.3 eV that Ozaki et al., 2016 give for Si 2p, which we take for the doublet's centre).", "known_errors": "Our lab check was on OH, water and small molecules on oxides, half of them on TiO₂. r²SCAN missed 14 measured shifts between two lines of one element in one sample by 0.30 eV on average, or 11% of their mean size (HSE06 by 0.31 eV and PBEsol by 0.29 eV), and by 1.1 at most, and had the right sign in 14 of the 14 of 0.2 eV or more. It missed 4 distances between lines of unlike elements by 0.34 eV on average, or 0.16% (HSE06 by 0.26 eV and PBEsol by 0.53 eV), and by 0.5 at most. That met our own marks. It had no case like this one, with such a species on this sort of substrate, so these values' errors may be larger. On the molecules by which we chose the PAW files, r²SCAN's shifts differed on average from those of all-electron PySCF, whose whole core relaxes, by 0.05 eV for C (1%; 10 molecules; 0.03 eV in the final-state part alone), 0.03 eV for O (2%; 8 molecules; 0.05 eV in the final-state part alone) and 0.18 eV for Si (7%; 6 molecules; 0.11 eV in the final-state part alone). In tests on a few insulators and semiconductors, a line moved by 0.03 eV on average and 0.16 at most with the holes twice as far apart, at the same coverage (21 holes, in PBEsol); by 0.03 eV on average and 0.10 at most with a thicker slab (9 holes, in PBEsol); by 0.01 eV on average and 0.08 at most with a finer k-mesh (15 holes, in PBEsol); by 0.03 eV on average and 0.13 at most with a cutoff of 600 eV and exact projectors (9 holes, in r²SCAN). Between our thin slabs of one compound, the distance of the substrate's own lines from each other varies by up to about 0.4 eV (0.7 in SrTiO₃). No shift of a surface species from a free molecule was checked against measurements, and such a one also has the error of the face's vacuum level. The lines are for this coverage, and include the field of the species in the other cells. In three PBEsol tests outside metals, a quarter of the coverage moved a line by 0.14 to 0.37 eV, or 14 to 27% of the species' change to the vacuum level. A line also depends on its structure: bonds 0.02 Å shorter moved one molecule's Hf 4f by 0.22 eV.", "substrate": {"about": "Its own lines are of a hole on one atom near the clean slab's middle, which is only 5 Å under its outermost atoms, moved by their initial-state shifts to the mean of that element's atoms there.", "binding_energy_eV": {"Si 2p3/2": {"r²SCAN": 108.81, "HSE06": 108.85, "PBEsol": 108.57}, "O 1s": {"r²SCAN": 538.17, "HSE06": 538.16, "PBEsol": 538.18}}, "standard_deviation_of_those_atoms'_levels_in_r²SCAN_eV": {"Si": 0.18, "O": 0.16}, "electronic_permittivity_in_the_slab's_middle_in_r²SCAN": 2.3, "change_of_the_vacuum_level_from_the_clean_face's_in_r²SCAN_eV": 0.16}, "lines": [{"line": "C 1s", "atom": "C1", "which_is": "C in CO, bonded to O, and to O and Si of the surface", "atoms_like_it_with_itself": 1, "bond_lengths_ang": {"O": [1.19], "surface O": [1.4], "surface Si": [1.91]}, "height_over_the_clean_face's_outermost_heavy_atom_ang": -0.7, "doubt": "Its energy was slow to settle, probably as electrons drifted into a level that the hole pulls down. So every functional's value may include some or all of that transfer, and a measured line may be split, or lie higher. ", "binding_energy_eV": {"r²SCAN": 294.43, "HSE06": 294.72, "PBEsol": 294.34}, "shifts": [{"from": "free CO's C bonded to O", "eV": {"r²SCAN": -1.91, "HSE06": -1.79, "PBEsol": -2.05}, "initial-state_part_in_r²SCAN_eV": 1.25, "final-state_part_in_r²SCAN_eV": -3.16}], "in_r²SCAN": {"bader_charge_without_and_with_the_hole_e": [1.03, 0.39], "species'_gain_of_bader_electrons_with_the_hole": 0.82, "correction_for_the_hole's_images_already_included_eV": 2.2}}, {"line": "O 1s", "atom": "O2", "which_is": "O in CO, bonded to C", "atoms_like_it_with_itself": 1, "bond_lengths_ang": {"C": [1.19]}, "height_over_the_clean_face's_outermost_heavy_atom_ang": 0.3, "binding_energy_eV": {"r²SCAN": 538.08, "HSE06": 538.13, "PBEsol": 538.12}, "shifts": [{"from": "the substrate's own line", "eV": {"r²SCAN": -0.09, "HSE06": -0.03, "PBEsol": -0.06}, "initial-state_part_in_r²SCAN_eV": -0.01, "final-state_part_in_r²SCAN_eV": -0.08}, {"from": "free CO's O bonded to C", "eV": {"r²SCAN": -4.57, "HSE06": -4.47, "PBEsol": -4.62}, "initial-state_part_in_r²SCAN_eV": -2.05, "final-state_part_in_r²SCAN_eV": -2.52}], "in_r²SCAN": {"bader_charge_without_and_with_the_hole_e": [-1.15, -0.65], "species'_gain_of_bader_electrons_with_the_hole": 0.4, "correction_for_the_hole's_images_already_included_eV": 2.23}}, {"line": "O 1s", "atom": "O3", "which_is": "surface O bonded to Si, and to C of the species", "atoms_like_it_with_itself": 1, "bond_lengths_ang": {"Si": [1.64], "species C": [1.4]}, "height_over_the_clean_face's_outermost_heavy_atom_ang": -1.8, "binding_energy_eV": {"r²SCAN": 538.41, "HSE06": 538.41, "PBEsol": 538.45}, "shifts": [{"from": "the substrate's own line", "eV": {"r²SCAN": 0.24, "HSE06": 0.25, "PBEsol": 0.27}, "initial-state_part_in_r²SCAN_eV": 0.56, "final-state_part_in_r²SCAN_eV": -0.32}], "in_r²SCAN": {"bader_charge_without_and_with_the_hole_e": [-1.39, -0.8], "correction_for_the_hole's_images_already_included_eV": 2.15}}, {"line": "Si 2p3/2", "atom": "Si4", "which_is": "surface Si bonded to 3 O, and to C of the species", "atoms_like_it_with_itself": 1, "bond_lengths_ang": {"O": [1.63, 1.64, 1.66], "species C": [1.91]}, "height_over_the_clean_face's_outermost_heavy_atom_ang": -1.3, "binding_energy_eV": {"r²SCAN": 108.82, "HSE06": 108.94, "PBEsol": 108.59}, "shifts": [{"from": "the substrate's own line", "eV": {"r²SCAN": 0.01, "HSE06": 0.09, "PBEsol": 0.02}, "initial-state_part_in_r²SCAN_eV": 0.2, "final-state_part_in_r²SCAN_eV": -0.19}], "in_r²SCAN": {"bader_charge_without_and_with_the_hole_e": [3.1, 2.92], "correction_for_the_hole's_images_already_included_eV": 2.15}}], "agreement_of_the_functionals": {"shifts_whose_sign_they_agree_on": 3, "shifts_whose_sign_they_disagree_on": 0, "other_shifts_within_0.1_eV_of_zero_in_one_or_more": 2, "their_mean_span": "0.11 eV, or 8% of the shifts' mean size"}, "clean_face's_top_atoms'_binding_energies_in_r²SCAN_eV": ["O bonded to H and Si, 0.3 Å deep: 538.64", "Si bonded to 4 O, 1.1 Å deep: 109.34", "O bonded to 2 Si, 1.6 Å deep: 537.91"], "structure": {"about": "In Å, with z along the outward normal. The atoms with lines are numbered, and the rest of the species and the slab's nearest atoms follow.", "cell_ang": [[12.048, 0.0, 0.0], [-0.184, 12.041, 0.0], [0.0, 0.0, 21.0]], "atoms": ["C1 0.00 0.00 0.00", "O2 0.59 -0.07 1.03", "O3 0.27 -0.86 -1.06", "Si4 -1.35 1.20 -0.63", "O -1.90 2.57 0.05", "Si 1.25 -1.09 -2.36", "O -0.39 1.84 -1.79", "O -2.73 0.27 -0.70", "O 0.33 -1.53 -3.61", "O 2.06 0.26 -2.70", "O 2.32 -2.27 -2.06", "Si -3.23 3.35 -0.49", "O -2.53 1.51 -3.30", "Si -4.34 0.62 -0.90", "Si -0.12 2.64 -3.17", "O -2.22 -1.09 -3.08", "O -4.43 2.17 -0.31", "O 1.74 -3.67 0.05", "Si -1.18 -2.02 -3.92", "O -3.46 3.65 -2.07", "Si 3.02 -3.09 -0.83"]}, "run_times": ["the ground state of a slab in VASP, in PBEsol and then r²SCAN and then HSE06, with its answer to a field (97 atoms): 770 s on 16 vCPUs (AMD EPYC).", "a core hole of a slab in VASP, in PBEsol and then r²SCAN and then HSE06, 4 runs (97 atoms): 400 to 724 s each on 16 vCPUs (AMD EPYC, Intel Xeon)."]}